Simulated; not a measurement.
{"formula": "YAuOSe", "space_group": "Cmme", "property": "band gap under pressure", "method": {"name": "r²SCAN, from cells of slightly less and more volume with the shape and atoms relaxed, at 0 K", "program": "dft", "known_error": "In our tests of r²SCAN on nine mostly stiff crystals without moments, the gap's dE/d ln V was on average 1.0 eV from the measured one and its dE/dP 7 meV per GPa, though a soft crystal's error per GPa can be many times that."}, "notes": ["The slopes leave out spin–orbit coupling, which can change them.", "The remaining notes are on the crystal's structure and ground state.", "With spin–orbit coupling a gap in r²SCAN is usually too narrow, so it needn't be nearer the real one than the gap without."], "caution": "The crystal's structure or ground state is in some doubt; see the notes after the results.", "values": {"gap_slope_with_pressure_meV_per_GPa": -36.0, "gap_slope_with_log_volume_eV": 3.21, "least_direct_gap_slope_with_log_volume_eV": 3.18, "hydrostatic_bulk_modulus_GPa": 89.2}, "structure": {"cell": {"a": 5.588, "b": 5.62, "c": 9.58}, "sites": [["Y", "4g", 0, 0.25, 0.3865], ["Au", "4e", 0.25, 0.25, 0], ["O", "4b", 0.25, 0, 0.5], ["Se", "4g", 0, 0.25, 0.7799]], "relaxed_in": "r²SCAN", "starting_structure": "a calculated one from the Open Quantum Materials Database"}, "ground_state": {"method": "r²SCAN", "program": "dft", "energy_above_hull_meV_per_atom": 59, "band_gap_eV": 0.83, "band_gap_with_spin_orbit_eV": 0.67, "magnetic_order": "none"}, "notes_on_the_results": {"notes": ["With 2% less and more volume (steps of 0.02 in ln V), and the shape and atoms relaxed, the pressure changes by +1.86 and −1.71 GPa, which is a bulk modulus of 89.2 GPa. Each 1% of volume changes a by 0.24%, b by 0.31% and c by 0.45%.", "The r²SCAN gap changes by −65 meV when squeezed and by +63 meV when stretched, so dE/d ln V is 3.21 eV and dE/dP is −36.0 meV per GPa.", "The least direct gap changes by −65 meV when squeezed and by +62 meV when stretched, so its dE/d ln V is 3.18 eV and its dE/dP is −35.7 meV per GPa.", "The remaining notes are on the crystal's structure and ground state.", "In our tests on compounds of Rh, Ir, Pd, Pt or Au with oxygen or a halogen, so narrow a gap in r²SCAN was typically 45 to 65% narrower than HSE06's, which may itself be too wide."]}, "run_times": {"this_property": ["r²SCAN relaxation in a fixed cell, 8 runs (8 atoms, 256 k-points): from 7 s (1 step) to 19 s (2 steps) on 16 vCPUs (Intel Xeon), summing to 1.7 min.", "r²SCAN single point with band energies, 3 runs (8 atoms, 144 k-points): from 12 s (bands at 36 k-points) to 14 s (bands at 62 k-points) on 4 vCPUs (Intel Xeon), summing to 40 s.", "Together these used 29 vCPU-minutes."]}}